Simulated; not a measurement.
{"formula": "Ca3BN3", "space_group": "P4/mmm", "property": "lattice thermal conductivity", "of": {"temperature_K": 300}, "method": {"name": "the phonons' Boltzmann equation with three-phonon, four-phonon and isotope scattering, and wave-like tunnelling between branches, on forces from r²SCAN", "program": "The DFT code, phono3py 4.13 and FourPhonon 1.3, with our own scripts for the force constants", "known_error": "In our test of r²SCAN near 300 K on 44 crystals that are bonded in three dimensions, it lay typically 13% above single crystals' measured values and 50% above polycrystals', and one in ten was off by a factor of 2."}, "notes": ["The crystal is taken as perfectly ordered, and any mixing of its elements on one kind of site, as in a solid solution, would usually lower the conductivity, and greatly if their masses differ widely.", "The conductivity is a mean over directions, for the perfect lattice as it is at 0 K, whether or not that survives to this temperature.", "The force constants were fitted to the forces in 98 randomly displaced supercells, with Born charges found by perturbation theory with r²SCAN.", "The strongest bonds set the cubic forces' share, which says little of a loosely held atom.", "The carriers' medians are weighted by the heat that each mode carries, and that of the free path needn't be the product of the other two. These medians follow whichever modes still carry the heat, so more scattering can raise them.", "The carriers' speed along a direction is only its part that way, and the figures that name no direction are of the mean.", "Branches are counted from the lowest at each wavevector.", "The phonons' mesh has 1,575 wavevectors, and a listed mode's share of the heat is that of all its equivalent wavevectors together. The modes nearest Γ also stand for the longer waves that the mesh misses, so their shares, and those of the lowest frequencies, depend on the mesh. The four-phonon rates are sampled at random, so the lifetime and share of a mode that is scattered mostly that way can be far off.", "Tunnelling between branches is in the conductivity, and is left out of the shares of the heat and of the medians.", "The grains' walls are taken to scatter every phonon. The values by axis within one grain have the bulk crystal's tunnelling.", "An element's sites are numbered in the order in which the structure lists them.", "Wavevectors q are in the reciprocal axes of the conventional cell."], "structure": {"cell": {"a": 3.548, "c": 8.108}, "sites": [["Ca", "1a", 0, 0, 0], ["Ca", "2h", 0.5, 0.5, 0.2771], ["B", "1b", 0, 0, 0.5], ["N", "1c", 0.5, 0.5, 0], ["N", "2g", 0, 0, 0.334]], "relaxed_in": "r²SCAN", "starting_structure": "a measured one from the Crystallography Open Database"}, "values": {"conductivity_W_per_m_K": 11, "conductivity_by_axis_W_per_m_K": {"a": 13, "b": 13, "c": 5.3}, "isotopically_pure_conductivity_W_per_m_K": 11, "conductivity_in_100_nm_grains_W_per_m_K": 7.8, "conductivity_by_axis_within_one_100_nm_grain_W_per_m_K": {"a": 9.7, "b": 9.7, "c": 3.9}, "frequency_below_which_heat_is_carried_in_100_nm_grains_cm-1": {"50%": 138, "90%": 276}, "percent_of_heat_by_the_lowest_three_branches_in_100_nm_grains": 55, "lattice_thermal_diffusivity_mm2_per_s": 4.9, "isochoric_heat_capacity_MJ_per_m3_K": 2.16, "heat_carriers": {"median_free_path_nm": 19, "median_speed_km_per_s": 3.6, "median_lifetime_ps": 5.8, "percent_of_heat_capacity_that_carries_half_the_heat": 3.3}, "heat_carriers_along_the_best_direction": {"median_speed_km_per_s": 2.9, "median_lifetime_ps": 5.5, "percent_of_heat_capacity_that_carries_half_the_heat": 2.1}, "heat_carriers_along_the_worst_direction": {"median_speed_km_per_s": 2.6, "median_lifetime_ps": 6.6, "percent_of_heat_capacity_that_carries_half_the_heat": 0.79}, "frequency_below_which_heat_is_carried_cm-1": {"50%": 113, "90%": 261}, "percent_of_heat_by_frequency_cm-1": {"0 to 50": 21, "50 to 100": 23, "100 to 150": 22, "150 to 200": 15, "200 to 250": 9, "250 to 300": 6, "300 to 350": 2, "over 350": 3}, "percent_of_heat_by_branch": {"1": 26, "2": 22, "3": 16, "4": 8, "5": 5, "6": 5, "7 to 21": 18}, "modes_that_carry_the_most_heat": [{"branch": 2, "at": "q = (1/15, 1/15, 1/7)", "equivalent_wavevectors": 8, "frequency_cm-1": 45, "speed_km_per_s": 4.8, "lifetime_ps": 58, "percent_of_heat": 3.7}, {"branch": 2, "at": "q = (1/15, 1/15, 0)", "equivalent_wavevectors": 4, "frequency_cm-1": 44, "speed_km_per_s": 4.8, "lifetime_ps": 83, "percent_of_heat": 3.0}, {"branch": 3, "at": "q = (1/15, 0, 1/7)", "equivalent_wavevectors": 8, "frequency_cm-1": 55, "speed_km_per_s": 6.4, "lifetime_ps": 21, "percent_of_heat": 2.7}, {"branch": 3, "at": "q = (1/15, 0, 0)", "equivalent_wavevectors": 4, "frequency_cm-1": 49, "speed_km_per_s": 7.8, "lifetime_ps": 23, "percent_of_heat": 2.6}, {"branch": 1, "at": "q = (1/15, 0, 0)", "equivalent_wavevectors": 4, "frequency_cm-1": 15, "speed_km_per_s": 2.9, "lifetime_ps": 110, "percent_of_heat": 1.9}, {"branch": 1, "at": "q = (1/15, 1/15, 2/7)", "equivalent_wavevectors": 8, "frequency_cm-1": 48, "speed_km_per_s": 4.6, "lifetime_ps": 34, "percent_of_heat": 1.8}, {"branch": 2, "at": "q = (1/15, 0, 1/7)", "equivalent_wavevectors": 8, "frequency_cm-1": 39, "speed_km_per_s": 4.5, "lifetime_ps": 20, "percent_of_heat": 1.2}, {"branch": 2, "at": "q = (1/15, 0, 2/7)", "equivalent_wavevectors": 8, "frequency_cm-1": 49, "speed_km_per_s": 6.3, "lifetime_ps": 12, "percent_of_heat": 1.2}], "heat_capacity_weighted_anharmonic_linewidth_percent_of_frequency": 1.6, "cubic_forces_at_classical_thermal_displacements_percent_of_harmonic": 17, "four_phonon_percent_of_heat_carrying_phonons_scattering": 17, "tunnelling_percent_of_conductivity": 2}, "ground_state": {"method": "r²SCAN", "program": "dft", "energy_above_hull_meV_per_atom": 0, "magnetic_order": "none"}, "notes_on_the_results": {"notes": ["The conductivity would be 27% higher without four-phonon scattering, and 3% lower in the relaxation-time approximation.", "Our own correction for the longest sound waves, which phono3py's mesh samples poorly, gives 7% of the conductivity.", "By the fitted force constants, the lowest optical mode at Γ is 110 cm⁻¹, moving the atoms mostly perpendicular to c, with 71% of its kinetic energy on Ca (71% on Ca2) and 29% on N (29% on N2); and the lowest mode of the waves that double the cell, at Z, is 26 cm⁻¹, moving the atoms mostly perpendicular to c, with 72% of its kinetic energy on Ca (47% on Ca2 and 25% on Ca1) and 28% on N (19% on N2). Under 40 cm⁻¹ the fit can be off by tens of cm⁻¹, and can hide a weak instability.", "A separate calculation of its harmonic spectrum, by frozen waves, found no imaginary mode at its own wavevectors.", "The remaining notes are on the crystal's structure and ground state.", "At its size, the gap in r²SCAN is typically 20 to 40% too narrow, by our tests, and can be under half the real one."]}, "run_times": {"this_property": ["Drawing of randomly displaced supercells: 1 s on 4 vCPUs (AMD EPYC).", "r²SCAN single point, 86 runs: from 8 s (21 atoms, 16 k-points) to 20 s (35 atoms, 10 k-points) on 4 vCPUs (AMD EPYC), summing to 20 min.", "r²SCAN single point, 16 runs (35 atoms): from 6 s (16 k-points) to 19 s (42 k-points) on 16 vCPUs (AMD EPYC), summing to 2.6 min.", "r²SCAN DFPT permittivity and Born charges with their ground state (7 atoms, 216 k-points, further k-points of its own for the field's response): 22 s on 4 vCPUs (AMD EPYC).", "phono3py and FourPhonon, phonon Boltzmann transport with three-phonon scattering and randomly sampled four-phonon processes, after a fit of force constants to given forces (7 atoms, 1,575 three-phonon q-points): 2.8 min on 16 vCPUs (AMD EPYC).", "Together these used 2.8 vCPU-hours."]}}